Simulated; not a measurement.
{"formula": "Cr2P3O10", "space_group": "P2_1/m", "property": "Bader charges", "method": {"name": "r²SCAN+U (U = 1 eV on Cr), with Bader's analysis of the density", "program": "our DFT code", "known_error": "In our tests on over 100 crystals, our DFT code's and VASP's mean charges of an element differed by 0.01 e in the median, and by about 0.3 e at most, in perchlorates, where our DFT code's match a calculation with all the electrons."}, "notes": ["Sites are numbered by element in the order of the structure's list, and are given only where an element's atoms differ by 0.05 e or more.", "A Bader charge is not an oxidation state: in a salt it's usually smaller, and in an alloy it also counts how the atoms share the space.", "Our own script averages the atoms' charges, and gives any maximum of the density on a bond between two like atoms of a non-metal or metalloid to those atoms.", "Electrons between the atoms, as in an electride, count as an atom's unless the density has a maximum there.", "The remaining notes are on the crystal's structure and ground state.", "r²SCAN+U can choose the wrong magnetic order, or give one to a crystal that really has none."], "caution": "The crystal's structure or ground state is in some doubt; see the notes after the results.", "structure": {"cell": {"a": 4.661, "b": 8.385, "c": 8.953, "beta": 98.6}, "sites": [["Cr", "4f", 0.0556, 0.0694, 0.3264], ["P", "2e", 0.326, 0.25, 0.8114], ["P", "2e", 0.4782, 0.25, 0.142], ["P", "2e", 0.6053, 0.25, 0.534], ["O", "2e", 0.2952, 0.25, 0.4442], ["O", "2e", 0.5269, 0.25, 0.9681], ["O", "2e", 0.5767, 0.25, 0.707], ["O", "2e", 0.7951, 0.25, 0.225], ["O", "4f", 0.1577, 0.0993, 0.7889], ["O", "4f", 0.2298, 0.5972, 0.493], ["O", "4f", 0.3252, 0.0974, 0.1721]], "relaxed_in": "r²SCAN+U (U = 1 eV on Cr)", "starting_structure": "a calculated one from the Materials Project"}, "values": {"mean_charges_e": {"Cr": 1.81, "P": 3.89, "O": -1.53}, "charges_of_unlike_sites_e": {"O1": -1.52, "O2": -1.59, "O3": -1.61, "O4": -1.5, "O5": -1.51, "O6": -1.52, "O7": -1.5}, "mean_basin_volumes_Å3": {"Cr": 8.8, "P": 2.8, "O": 14.5}}, "ground_state": {"method": "r²SCAN+U", "program": "our DFT code", "energy_above_hull_meV_per_atom": 62, "magnetic_order": "antiferromagnetic"}, "notes_on_the_results": {"notes": ["The remaining notes are on the crystal's structure and ground state.", "The ground state's Fermi level lies about 0.2 eV above a gap of about 1.9 eV, with 4 electrons between them for every 60 atoms, and about 0.3 eV below a gap of about 0.7 eV, with 4 holes between them for every 60 atoms.", "The crystal comes out as a metal with its U, which suits insulators: a U favours moments, and an order of charges or orbitals that would open a gap can be missed."]}, "run_times": {"this_property": ["Our DFT code, r²SCAN+U single point with Bader charges (60 atoms, 150 k-points, spin-polarised): 5.2 min on 16 vCPUs (AMD EPYC)."]}}